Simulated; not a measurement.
{"formula": "Sr4CoFeO8", "space_group": "Cmmm", "property": "effective masses", "method": {"name": "r²SCAN+U without spin–orbit coupling or phonons, as the bare bands' conductivity masses, averaged over each edge's carriers at 300 K", "program": "The DFT code and BoltzTraP2 26.3.1", "known_error": "We have no test on magnets, whose masses depend strongly on the functional and the U."}, "notes": ["A carrier's mass is the harmonic mean over directions.", "The distance to the next band is the least at one k-point, among the states within 0.1 eV of the edge.", "A density-of-states mass is that of one band with both spins which would hold as many carriers.", "The moments are held in their order, which a real crystal may have lost at 300 K. Another order, even of nearly the same energy, can halve or double a heavy mass.", "These masses can depend strongly on the U, and with the same U two codes differed by a quarter in one of our tests. Real carriers in such a crystal may hop as small polarons, which are left out.", "Coordinates of k are in the reciprocal axes of the conventional cell.", "The remaining notes are on the crystal's structure and ground state.", "In our tests on oxides, the gap in r²SCAN with a U missed measured ones by 0.5 eV on average, and was about as often too wide as too narrow.", "r²SCAN+U can choose the wrong magnetic order, or give one to a crystal that really has none."], "caution": "Some of these results are doubtful; see the notes after them.", "values": {"electron_mass_mₑ": 0.92, "electron_masses_by_direction_mₑ": {"along c": 0.68, "along a": 0.82, "along b": 1.7}, "electron_density_of_states_mass_mₑ": 1.2, "effective_density_of_conduction_states_at_300_K_per_cm3": 3.3e+19, "conduction_bottom_at": "zone-boundary point k = (0, 0, 0.5)", "distance_to_the_next_conduction_band_of_its_spin_eV": 0.09, "distance_to_the_conduction_bottom_of_the_other_spin_eV": 0.5, "hole_mass_mₑ": 0.59, "hole_masses_by_direction_mₑ": {"along a": 0.31, "along c": 0.96, "along b": 1.2}, "hole_density_of_states_mass_mₑ": 0.44, "effective_density_of_valence_states_at_300_K_per_cm3": 7.2e+18, "valence_top_at": "zone-boundary point k = (0, 1, 0.5)", "distance_to_the_next_valence_band_of_its_spin_eV": 0.32, "distance_to_the_valence_top_of_the_other_spin_eV": 0.66}, "structure": {"cell": {"a": 5.471, "b": 12.305, "c": 5.47}, "sites": [["Sr", "4i", 0, 0.3587, 0], ["Sr", "4j", 0, 0.1412, 0.5], ["Co", "2a", 0, 0, 0], ["Fe", "2c", 0.5, 0, 0.5], ["O", "4i", 0, 0.1548, 0], ["O", "4j", 0, 0.343, 0.5], ["O", "8o", 0.2583, 0, 0.2583]], "relaxed_in": "r²SCAN+U (U = 2.3 eV on Co and 2.5 eV on Fe)", "starting_structure": "a guess, made by putting other elements into another crystal's structure, and relaxing or resizing it with learned potentials"}, "ground_state": {"method": "r²SCAN+U", "program": "dft", "energy_above_hull_meV_per_atom": 0, "magnetic_order": "ferromagnetic", "kind_of_order_is_decided_in_this_method": false}, "notes_on_the_results": {"notes": ["The gap of these bands, 0.47 eV, is well under HSE06's, 1.30, but HSE06 can overstate the gaps of such compounds, so either may be the nearer.", "The real crystal may be a metal, without these band edges.", "The remaining notes are on the crystal's structure and ground state.", "The magnetic order is undecided, since the lowest states are too close to rank with confidence.", "The gap depends on the order: in r²SCAN+U and on the same k-points, another state, with opposed spins and no net moment, has a gap that is 0.31 eV wider."]}, "run_times": {"this_property": ["r²SCAN+U single point with band energies, 6 runs (14 atoms, 200 k-points, spin-polarised): from 14 s (bands at 62 k-points) to 32 s (bands at 259 k-points) on 16 vCPUs (AMD EPYC), summing to 2.5 min.", "BoltzTraP2, band interpolation and Boltzmann transport (14 atoms, 5 bands, 798 irreducible k-points): 24 s on 4 vCPUs (AMD EPYC).", "Together these used 42 vCPU-minutes."]}}